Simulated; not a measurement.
{"series": "Scattering at the faces of TiSi2 (C54), flat and bare", "what_changes": "the face", "about": "These values are gathered from the members' own records, and the series may have further members that aren't given here. A pair of members is compared in the methods that have both. The methods disagree on it if two put it in opposite orders, each by more than any stated margin, and it's otherwise too close to tell if one is within that margin. Signs are counted likewise. A percentage is null where the mean size is within the margin. Agreement between methods doesn't show that they're right.", "quantities": [{"quantity": "drift_lost", "methods_and_checks": ["Plane-wave PAW DFT in the DFT code gave the probabilities with which the face reflects each Bloch state at the Fermi level of a half-infinite crystal into each other one. Boltzmann's equation then gave what that costs a current along the face, with the crystal's own band velocities and one mean free path for all states. Nothing is fitted. Each face is flat, and was relaxed in r²SCAN in its smallest repeat. All methods share those structures. Faces and their endings were chosen by their geometry, and not by their energies. drift_lost is 0 for a face that keeps every electron's velocity along it, and 1 for a diffuse one, and it passes 1 where electrons are turned back. One minus it is the specularity that gives a thick film the same resistivity under Fuchs' boundary condition on this crystal's own Fermi surface. That isn't the one that the free-electron formula would fit, nor the share that keeps its wavevector. The added resistivity times the thickness is for one such face on a film that is much thicker than the mean free path, and doesn't depend on that path. Both are means over the current's directions in the face, unless one is named. A point defect's cross-section is the rise in drift_lost over the flat bare face's, times the area for each defect. The atoms are frozen. Left out are roughness on scales beyond the cell, any conduction by surface states or by a covering layer itself, collisions while an electron lingers at the face, and a thin film's own quantised bands. This method missed its lab check. The main method differed from 14 measured rises in resistivity of thin single-crystal films, of 6 elemental metals, by a factor of 1.8 on average (all too low), with a guessed roughness or cover and the other face diffuse. In the one magnet it was over fourfold too low. It differed from 12 measured effects of covering or roughening a face by a factor of 2.0 on average, and on differences between one metal's covers did hardly better than predicting none. Nearly all of those measurements are from one laboratory. No compound has a firm check. Earlier calculations of scattering at faces missed too. For adsorbates in eight small cells, a cutoff of 570 eV, a thicker slab and a denser self-consistent mesh each moved drift_lost by at most 1.5%, four times the summed k-points by at most 3% (but one bare face's by 7%), and a deeper and finer relaxation by at most 6%. Cells 1.5 times as wide moved it by at most 3% for four rough faces and by +13% for an oxidised one, and raised four lone adsorbates' cross-sections by 0 to 23%. A smearing of 0.2 eV can itself change a face's reflections. Quantum wave packets, in tight-binding models fitted to DFT, were run on wide unrelaxed films 4 to 10 nm thick, with a lifetime of 15 fs. Their rise over the bulk's resistivity was the following multiple of this model's for the same finite film: 1.07 to 1.4 for rough Cu(111) and Cu(100), 1.4 to 1.6 for rough Rh(111), 1.6 to 2.4 for rough Mo(100), 0.8 to 0.9 for flat Cu(111), 1.2 to 1.3 for flat Rh(111), and 1.6 to 1.9 for flat Mo(100). On flat Cu(100) they gave a rise of 2 to 4%, where this model gives under 0.5%."], "members": [{"member": "TiSi2(001)", "note": "In this cell the flat bare face is unreconstructed, though in a wider one it reconstructs, and its drift_lost in r²SCAN is then 0.26 at the Fermi level. Its values are averaged over the thermal window at 300 K, and aren't the Fermi level's alone. With one lifetime in place of one path, its drift_lost in r²SCAN is 0.08.", "r²SCAN": 0.093, "PBEsol": 0.096, "LAK": 0.09}, {"member": "TiSi2(010), ending in Si that lies 0.62 Å above the next layer, of Si", "note": "Its values are averaged over the thermal window at 300 K, and aren't the Fermi level's alone. With one lifetime in place of one path, its drift_lost in r²SCAN is 0.16.", "r²SCAN": 0.18, "PBEsol": 0.181, "LAK": 0.182}, {"member": "TiSi2(010), ending in Si that lies 0.72 Å above the next layer, of Ti", "note": "In this cell the flat bare face is unreconstructed, though in a wider one it reconstructs, and its drift_lost in r²SCAN is then 0.43 at the Fermi level.", "r²SCAN": 0.258, "PBEsol": 0.25, "LAK": 0.265}, {"member": "TiSi2(111), ending in Si that lies 0.28 Å above the next layer, of Si", "r²SCAN": 0.53, "PBEsol": 0.53, "LAK": 0.529}, {"member": "TiSi2(111), ending in Si that lies 0.33 Å above the next layer, of Ti", "r²SCAN": 0.478, "PBEsol": 0.478, "LAK": 0.477}, {"member": "TiSi2(011), ending in Si that lies 0.96 Å above the next layer, of Ti", "r²SCAN": 0.345, "PBEsol": 0.333, "LAK": 0.35}, {"member": "TiSi2(011), ending in Si that lies 1.04 Å above the next layer, of Si", "r²SCAN": 0.335, "PBEsol": 0.339, "LAK": 0.335}, {"member": "TiSi2(100)", "r²SCAN": 0.426, "PBEsol": 0.429, "LAK": 0.419}], "agreement": {"margin": 0.02, "all methods": {"on_each_member's_sign": {"agree": 8, "disagree": 0}, "on_each_pair's_order": {"agree": 27, "disagree": 0, "too_close_to_tell": 1}}, "PBEsol against r²SCAN": {"on_each_member's_sign": {"agree": 8, "disagree": 0}, "on_each_pair's_order": {"agree": 27, "disagree": 0, "too_close_to_tell": 1}, "mean_difference": -0.00112, "mean_absolute_difference_as_percent_of_the_mean_size": 1.2, "mean_absolute_difference_in_changes_between_members_as_percent_of_their_mean_size": 3.5}, "LAK against r²SCAN": {"on_each_member's_sign": {"agree": 8, "disagree": 0}, "on_each_pair's_order": {"agree": 27, "disagree": 0, "too_close_to_tell": 1}, "mean_difference": 0.00025, "mean_absolute_difference_as_percent_of_the_mean_size": 1.0, "mean_absolute_difference_in_changes_between_members_as_percent_of_their_mean_size": 2.9}}}, {"quantity": "one face's added resistivity times the film's thickness, in µΩ cm nm", "methods_and_checks": ["Plane-wave PAW DFT in the DFT code gave the probabilities with which the face reflects each Bloch state at the Fermi level of a half-infinite crystal into each other one. Boltzmann's equation then gave what that costs a current along the face, with the crystal's own band velocities and one mean free path for all states. Nothing is fitted. Each face is flat, and was relaxed in r²SCAN in its smallest repeat. All methods share those structures. Faces and their endings were chosen by their geometry, and not by their energies. drift_lost is 0 for a face that keeps every electron's velocity along it, and 1 for a diffuse one, and it passes 1 where electrons are turned back. One minus it is the specularity that gives a thick film the same resistivity under Fuchs' boundary condition on this crystal's own Fermi surface. That isn't the one that the free-electron formula would fit, nor the share that keeps its wavevector. The added resistivity times the thickness is for one such face on a film that is much thicker than the mean free path, and doesn't depend on that path. Both are means over the current's directions in the face, unless one is named. A point defect's cross-section is the rise in drift_lost over the flat bare face's, times the area for each defect. The atoms are frozen. Left out are roughness on scales beyond the cell, any conduction by surface states or by a covering layer itself, collisions while an electron lingers at the face, and a thin film's own quantised bands. This method missed its lab check. The main method differed from 14 measured rises in resistivity of thin single-crystal films, of 6 elemental metals, by a factor of 1.8 on average (all too low), with a guessed roughness or cover and the other face diffuse. In the one magnet it was over fourfold too low. It differed from 12 measured effects of covering or roughening a face by a factor of 2.0 on average, and on differences between one metal's covers did hardly better than predicting none. Nearly all of those measurements are from one laboratory. No compound has a firm check. Earlier calculations of scattering at faces missed too. For adsorbates in eight small cells, a cutoff of 570 eV, a thicker slab and a denser self-consistent mesh each moved drift_lost by at most 1.5%, four times the summed k-points by at most 3% (but one bare face's by 7%), and a deeper and finer relaxation by at most 6%. Cells 1.5 times as wide moved it by at most 3% for four rough faces and by +13% for an oxidised one, and raised four lone adsorbates' cross-sections by 0 to 23%. A smearing of 0.2 eV can itself change a face's reflections. Quantum wave packets, in tight-binding models fitted to DFT, were run on wide unrelaxed films 4 to 10 nm thick, with a lifetime of 15 fs. Their rise over the bulk's resistivity was the following multiple of this model's for the same finite film: 1.07 to 1.4 for rough Cu(111) and Cu(100), 1.4 to 1.6 for rough Rh(111), 1.6 to 2.4 for rough Mo(100), 0.8 to 0.9 for flat Cu(111), 1.2 to 1.3 for flat Rh(111), and 1.6 to 1.9 for flat Mo(100). On flat Cu(100) they gave a rise of 2 to 4%, where this model gives under 0.5%."], "members": [{"member": "TiSi2(001)", "note": "In this cell the flat bare face is unreconstructed, though in a wider one it reconstructs, and its drift_lost in r²SCAN is then 0.26 at the Fermi level. Its values are averaged over the thermal window at 300 K, and aren't the Fermi level's alone. With one lifetime in place of one path, its drift_lost in r²SCAN is 0.08.", "r²SCAN": 1.52, "PBEsol": 1.59, "LAK": 1.48}, {"member": "TiSi2(010), ending in Si that lies 0.62 Å above the next layer, of Si", "note": "Its values are averaged over the thermal window at 300 K, and aren't the Fermi level's alone. With one lifetime in place of one path, its drift_lost in r²SCAN is 0.16.", "r²SCAN": 3.49, "PBEsol": 3.52, "LAK": 3.53}, {"member": "TiSi2(010), ending in Si that lies 0.72 Å above the next layer, of Ti", "note": "In this cell the flat bare face is unreconstructed, though in a wider one it reconstructs, and its drift_lost in r²SCAN is then 0.43 at the Fermi level.", "r²SCAN": 4.99, "PBEsol": 4.85, "LAK": 5.14}, {"member": "TiSi2(111), ending in Si that lies 0.28 Å above the next layer, of Si", "r²SCAN": 12.93, "PBEsol": 12.92, "LAK": 12.81}, {"member": "TiSi2(111), ending in Si that lies 0.33 Å above the next layer, of Ti", "r²SCAN": 11.65, "PBEsol": 11.64, "LAK": 11.55}, {"member": "TiSi2(011), ending in Si that lies 0.96 Å above the next layer, of Ti", "r²SCAN": 8.36, "PBEsol": 8.08, "LAK": 8.42}, {"member": "TiSi2(011), ending in Si that lies 1.04 Å above the next layer, of Si", "r²SCAN": 8.1, "PBEsol": 8.21, "LAK": 8.05}, {"member": "TiSi2(100)", "r²SCAN": 11.19, "PBEsol": 11.27, "LAK": 10.9}], "agreement": {"margin": 0.3, "all methods": {"on_each_member's_sign": {"agree": 8, "disagree": 0}, "on_each_pair's_order": {"agree": 27, "disagree": 0, "too_close_to_tell": 1}}, "PBEsol against r²SCAN": {"on_each_member's_sign": {"agree": 8, "disagree": 0}, "on_each_pair's_order": {"agree": 27, "disagree": 0, "too_close_to_tell": 1}, "mean_difference": -0.0187, "mean_absolute_difference_as_percent_of_the_mean_size": 1.2, "mean_absolute_difference_in_changes_between_members_as_percent_of_their_mean_size": 2.9}, "LAK against r²SCAN": {"on_each_member's_sign": {"agree": 8, "disagree": 0}, "on_each_pair's_order": {"agree": 27, "disagree": 0, "too_close_to_tell": 1}, "mean_difference": -0.0437, "mean_absolute_difference_as_percent_of_the_mean_size": 1.4, "mean_absolute_difference_in_changes_between_members_as_percent_of_their_mean_size": 3.2}}}]}